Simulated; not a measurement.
{"material": "amorphous Hf₅₁Ta₄₉ oxide", "family": "amorphous high-κ oxides", "design": {"base": "Hf", "second": "Ta", "second_percent": 49, "third": null, "third_percent": 0, "fourth": null, "fourth_percent": 0, "nitrogen": 0}, "nominal_atomic_percent": {"Hf": 15.72, "O": 69.18, "Ta": 15.1}, "method": "One cell of this glass, which learned potentials quenched from the melt and DFT then relaxed. One cell's values scatter about the glass's. Springs kept the hot anions from pairing. So fast a quench leaves more disorder than a real glass has, and the composition may really crystallise or unmix. VASP then calculated the cells in r²SCAN+rVV10 at one k-point, without spin. A cell counts as relaxed if no force is over 0.15 eV/Å. A learned potential proposes how the ions follow a strain or a field, and directions in which it slides are pinned. That can leave one cell's modulus a fifth too high. The moduli are Voigt's averages, an upper bound. Neighbours are counted within 1.32 times the cation's usual distance to its three nearest anions, and their means are over the cations. The mean bond length averages each kind of bond's median. The formation energy is from the elements' crystals and molecules, whose runs had their own cutoff and k-meshes, with no correction. The electrons' responses are plain r²SCAN's. The spectrum is of independent electrons on a finer mesh, with the empty bands raised by HSE06's shift. Tauc's line is fitted where α is 30,000 to 200,000 per cm, and no gap is given where it ends well below the cells' lowest transitions. The index is at 633 nm, from ε∞ in a finite field, with that spectrum's dispersion.", "check_against_measurements": {"summary": "Against measurements on dense films and bulk glasses of oxides and oxynitrides, this method's mean error, and its root-mean-square error in a change, were: density 1% low and 5% (45 cases); Young's modulus 18% low and 21% (29 cases); index 1% high and 3% (34 cases); dielectric constant κ 3% low and 37% (76 cases); Tauc gap 13% low and 23% (31 cases, and 1 with no value). Over amorphous materials of all sorts, they were 1% high and 2% for 50 bond lengths, and 1% high and 13% for 53 coordination numbers. No formation energy or thermal conductivity was compared.", "properties": {"density": {"bar": "met", "least_change_taken_as_resolved": "12%"}, "Young's modulus": {"bar": "missed, with an error in a change of 21% (23% among films), against a bar of 11% and 64% for predicting no change", "least_change_taken_as_resolved": "26%"}, "refractive index": {"bar": "missed, with an error in a change of 4.1% among films, against a bar of 3.5% and 19% for predicting no change", "least_change_taken_as_resolved": "7%"}, "dielectric constant κ": {"bar": "missed, with an error in a change of 37% (45% among films), against a bar of 15% and 90% for predicting no change", "least_change_taken_as_resolved": "57%"}, "Tauc gap": {"bar": "missed, with an error in a change of 23%, against a bar of 9% and 39% for predicting no change", "least_change_taken_as_resolved": "26%"}, "mean bond length": {"bar": "missed, with an error in a change of 2.7% among films, against a bar of 2% and 22% for predicting no change", "least_change_taken_as_resolved": "4%"}, "mean coordination number": {"bar": "missed, with an error in a change of 13% (15% among films), against a bar of 10% and 69% for predicting no change", "least_change_taken_as_resolved": "17%"}}}, "atoms_in_the_cell": {"Hf": 16, "O": 72, "Ta": 16}, "density_g_per_cm3": 8.607, "youngs_modulus_gpa": 107.983, "mean_coordination": 6.219, "mean_bond_length_angstrom": 2.048, "formation_energy_ev_per_atom": -3.353, "static_dielectric_constant": 19.158, "refractive_index": 2.115, "tauc_gap_ev": 4.731, "bulk_modulus_gpa": 90.911, "shear_modulus_gpa": 41.467, "electronic_dielectric_constant": 4.316, "hse06_gap_between_levels_at_gamma_ev": 4.848, "failures": [], "structure_from_the_learned_potential": {"cubic_cell_side_angstrom": 11.036, "positions_angstrom": {"Hf": [[9.338, 4.701, 8.64], [9.165, 1.182, 7.617], [6.831, 0.116, 9.81], [6.095, 2.086, 7.014], [6.963, 9.463, 6.878], [4.433, 4.476, 1.155], [9.925, 6.837, 6.234], [5.695, 4.207, 9.183], [3.153, 3.742, 6.457], [9.899, 7.442, 3.016], [2.102, 10.045, 3.353], [4.478, 8.101, 8.524], [2.213, 7.216, 2.482], [8.706, 2.08, 4.085], [0.996, 1.631, 4.903], [0.752, 4.517, 3.755]], "O": [[3.745, 5.652, 6.306], [4.093, 3.056, 8.147], [0.63, 3.668, 1.791], [10.571, 6.218, 8.304], [9.815, 7.575, 0.859], [4.172, 8.765, 10.453], [2.285, 0.14, 0.213], [1.926, 4.393, 7.958], [3.506, 0.052, 4.555], [8.706, 1.232, 9.912], [10.056, 10.233, 0.847], [8.597, 5.329, 6.829], [9.386, 4.84, 10.86], [10.113, 8.579, 5.036], [10.531, 2.86, 4.124], [10.524, 5.848, 4.514], [3.026, 8.25, 4.11], [5.855, 9.588, 8.636], [4.957, 0.325, 6.779], [8.874, 2.158, 1.952], [0.824, 9.169, 9.943], [0.797, 4.048, 10.254], [6.251, 4.252, 0.171], [0.613, 8.55, 3.016], [3.31, 6.0, 1.433], [3.946, 4.64, 10.16], [2.949, 2.938, 0.612], [10.881, 8.553, 7.561], [1.315, 10.363, 5.407], [10.38, 0.926, 5.855], [7.625, 3.771, 3.914], [5.648, 7.852, 6.749], [3.423, 0.608, 2.196], [5.436, 6.292, 8.568], [2.594, 10.473, 8.362], [6.059, 0.95, 3.43], [8.684, 5.686, 2.139], [6.572, 9.622, 4.872], [8.839, 10.24, 6.641], [7.622, 10.856, 0.86], [5.096, 0.364, 10.749], [7.871, 2.04, 6.036], [1.423, 3.63, 5.461], [0.865, 0.583, 3.015], [4.819, 3.261, 2.659], [2.77, 9.043, 1.719], [0.924, 6.547, 10.692], [2.324, 5.866, 4.068], [4.635, 2.609, 5.387], [0.457, 6.1, 2.232], [6.151, 5.844, 5.172], [8.536, 0.146, 3.651], [7.235, 7.379, 0.145], [7.229, 0.427, 7.811], [1.066, 6.911, 6.226], [0.202, 1.461, 0.331], [10.832, 0.119, 8.293], [6.258, 4.21, 7.2], [6.157, 5.725, 2.082], [3.364, 8.801, 6.626], [8.185, 8.762, 2.474], [1.875, 1.796, 9.205], [2.359, 1.508, 6.466], [2.336, 2.546, 3.363], [8.194, 9.527, 9.784], [5.459, 9.726, 1.998], [8.372, 6.882, 4.388], [2.578, 7.29, 8.558], [7.549, 5.245, 9.38], [9.834, 2.964, 8.045], [8.065, 7.688, 7.057], [6.371, 2.303, 9.047]], "Ta": [[2.758, 7.105, 5.668], [4.409, 1.756, 3.637], [0.074, 5.088, 0.568], [2.486, 3.519, 9.457], [3.233, 10.809, 6.505], [7.246, 5.535, 3.657], [8.618, 8.981, 0.487], [6.993, 10.202, 3.179], [6.681, 6.195, 6.962], [0.856, 7.527, 9.068], [9.366, 0.967, 0.638], [7.593, 5.647, 0.496], [1.278, 0.006, 9.541], [4.127, 10.12, 0.691], [10.63, 9.886, 6.273], [1.786, 1.731, 1.516]]}}, "structure_relaxed_by_dft": {"cubic_cell_side_angstrom": 11.002, "positions_angstrom": {"Hf": [[9.318, 4.664, 8.622], [9.123, 1.176, 7.577], [6.795, 0.12, 9.77], [6.064, 2.058, 6.979], [6.902, 9.442, 6.83], [4.45, 4.476, 1.167], [9.874, 6.822, 6.23], [5.677, 4.175, 9.17], [3.138, 3.724, 6.489], [9.884, 7.412, 3.046], [2.081, 10.026, 3.365], [4.489, 8.049, 8.524], [2.225, 7.21, 2.492], [8.727, 2.046, 4.092], [1.019, 1.646, 4.909], [0.777, 4.501, 3.739]], "O": [[3.75, 5.624, 6.315], [4.077, 3.026, 8.181], [0.633, 3.682, 1.768], [10.529, 6.19, 8.283], [9.813, 7.446, 0.776], [4.15, 8.714, 10.434], [2.273, 0.156, 0.233], [1.915, 4.42, 7.96], [3.405, 0.151, 4.572], [8.7, 1.219, 9.87], [10.049, 10.168, 0.825], [8.548, 5.309, 6.825], [9.343, 4.788, 10.807], [10.078, 8.539, 5.01], [10.525, 2.873, 4.111], [10.516, 5.84, 4.516], [3.033, 8.262, 4.117], [5.847, 9.547, 8.633], [4.974, 0.257, 6.714], [8.868, 2.162, 1.953], [0.827, 9.151, 9.879], [0.77, 4.077, 10.239], [6.252, 4.188, 0.177], [0.611, 8.533, 3.028], [3.322, 5.996, 1.452], [3.943, 4.666, 10.146], [2.948, 2.943, 0.607], [10.78, 8.513, 7.551], [1.302, 10.34, 5.427], [10.316, 0.933, 5.781], [7.632, 3.731, 3.909], [5.585, 7.829, 6.709], [3.419, 0.633, 2.198], [5.441, 6.258, 8.545], [2.613, 10.522, 8.41], [6.027, 0.916, 3.433], [8.687, 5.642, 2.126], [6.573, 9.543, 4.805], [8.768, 10.223, 6.551], [7.595, 10.8, 0.847], [5.061, 0.371, 10.704], [7.841, 2.013, 6.008], [1.448, 3.633, 5.448], [0.852, 0.606, 2.998], [4.805, 3.283, 2.689], [2.745, 9.036, 1.727], [0.985, 6.547, 10.649], [2.334, 5.878, 4.083], [4.616, 2.6, 5.406], [0.474, 6.1, 2.252], [6.113, 5.813, 5.118], [8.538, 0.126, 3.585], [7.205, 7.364, 0.124], [7.203, 0.408, 7.778], [1.066, 6.923, 6.221], [0.191, 1.43, 0.291], [10.803, 0.089, 8.191], [6.228, 4.173, 7.179], [6.145, 5.706, 2.048], [3.333, 8.819, 6.626], [8.196, 8.696, 2.433], [1.81, 1.825, 9.198], [2.319, 1.532, 6.516], [2.313, 2.571, 3.352], [8.213, 9.499, 9.723], [5.436, 9.683, 1.967], [8.353, 6.84, 4.385], [2.592, 7.268, 8.492], [7.524, 5.217, 9.361], [9.82, 2.949, 7.968], [8.002, 7.669, 7.003], [6.366, 2.263, 9.016]], "Ta": [[2.773, 7.094, 5.678], [4.386, 1.751, 3.642], [0.041, 5.149, 0.578], [2.47, 3.537, 9.472], [3.196, 10.788, 6.549], [7.244, 5.489, 3.621], [8.637, 8.896, 0.435], [6.988, 10.144, 3.12], [6.638, 6.156, 6.908], [0.862, 7.498, 9.009], [9.314, 0.94, 0.648], [7.576, 5.62, 0.464], [1.216, 0.046, 9.55], [4.09, 10.091, 0.68], [10.57, 9.863, 6.258], [1.76, 1.747, 1.512]]}}, "run_times": ["melt and quench on the learned potential PET-MAD-S 1.6, 4 runs (104 atoms): 3,476 to 7,480 s each on 4 vCPUs (AMD EPYC, Intel Xeon).", "r²SCAN+rVV10 relaxation in VASP, 6 runs (97 to 104 atoms): 465 to 3,005 s each on 16 vCPUs (AMD EPYC, Intel Xeon).", "r²SCAN response to a field in VASP, 4 runs (97 to 104 atoms): 1,096 to 2,195 s each on 16 vCPUs (AMD EPYC, Intel Xeon).", "r²SCAN+rVV10 force constants in VASP, 4 runs (97 to 104 atoms): 610 to 1,033 s each on 16 vCPUs (AMD EPYC, Intel Xeon).", "r²SCAN+rVV10 elastic constants in VASP, 6 runs (97 to 104 atoms): 744 to 1,402 s each on 16 vCPUs (AMD EPYC, Intel Xeon).", "HSE06 levels in VASP, 4 runs (97 to 104 atoms): 183 to 385 s each on 16 vCPUs (AMD EPYC, Intel Xeon).", "r²SCAN optical spectrum in VASP, 4 runs (97 to 104 atoms): 571 to 793 s each on 16 vCPUs (AMD EPYC, Intel Xeon).", "melt and quench on the learned potential PET-MAD-S 1.6 (with VASP's single points, to correct its pressure), 2 runs (97 atoms): 3,775 to 5,157 s each on 4 vCPUs (AMD EPYC, Intel Xeon)."]}